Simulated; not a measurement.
{"formula": "YRh2Sn", "space_group": "P6_3/mmc", "property": "optical response and colour of a metal", "method": {"name": "r²SCAN", "program": "dft", "known_error": "In our tests on 21 metals, its reflectance near 633 nm missed the measured one by 4 percentage points in the median, but by 19 to 28 in copper, TiN and AuAl₂, and in an earlier test by 38 in VN."}, "notes": ["The spectrum is that of independent particles, without local fields or spin–orbit coupling. The free electrons' damping isn't calculated, but taken as 0.1 eV. The transitions between bands are smeared by 0.1 eV, and their lifetimes, which would smooth peaks and dips, are left out.", "A reflectance is a flat surface's at normal incidence, and the colour is that of its mirror reflection in daylight. They and ε are means over polarisations. The film is free-standing and has that mean ε, and the sunlight is AM1.5G. The sphere is far smaller than the wavelength, and a value for a range is a mean over photon energy.", "The lowest plasmon is taken as the first energy at which ε₁ rises through zero with an ε₂ under 2, or under 5 if that zero is sharp. The strongest peak of energy loss can lie far higher. Over 8 eV ε₁ often grazes zero, so the plasmon can be many eV wide, and another zero could have counted. Its energy hasn't been tested against measurement."], "caution": "The crystal's structure or ground state is in some doubt; see the notes after the results.", "structure": {"cell": {"a": 4.457, "c": 8.997}, "sites": [["Y", "2c", "1/3", "2/3", 0.25], ["Rh", "4f", "1/3", "2/3", 0.5829], ["Sn", "2a", 0, 0, 0]], "relaxed_in": "r²SCAN", "starting_structure": "a calculated one from the Alexandria database"}, "values": {"unscreened_plasma_energy_of_free_electrons_eV": 4.08, "least_unscreened_plasma_energy_over_polarisations_eV": 3.31, "polarisation_of_plasmon_and_onset": "across c", "lowest_plasmon_eV": 13.11, "interband_onset_eV": null, "reflectance_percent": {"450 nm": 52, "550 nm": 57, "633 nm": 59, "650 nm": 60}, "permittivity_at_633_nm": {"ε1": -5.9, "ε2": 17}, "interband_ε2": {"0.5 eV": 86, "0.75 eV": 40, "1 eV": 29, "1.25 eV": 29, "1.5 eV": 26, "2 eV": 16, "3 eV": 8.7, "5 eV": 8.8}, "plasmonic_quality_−ε1/ε2_at_633_nm": 0.35, "colour_CIELAB": {"L*": 80, "a*": 0, "b*": 5, "C*": 5}, "sunlight_absorbed_by_an_opaque_piece_percent": 40, "daylight_through_a_10_nm_film_percent": 28, "width_of_hyperbolic_range_eV": 0.0, "absorption_of_a_small_sphere_in_water_um2_per_um3": {"400 to 700 nm": 20, "700 to 1350 nm": 5.4}, "mean_interband_ε2_from_800_to_2500_nm": 38}, "ground_state": {"method": "r²SCAN", "program": "dft", "energy_above_hull_meV_per_atom": 39, "magnetic_order": "none"}, "notes_on_the_results": {"notes": ["The free electrons' plasma energy is 4.08 eV (4.4 across c and 3.3 along c). The plasmon is given for light polarised across c, where the crystal conducts best. That polarisation's ε₁ first rises through zero at 3.59 eV, but with an ε₂ of 7.5 that is too damped to count as a plasmon. The lowest zero that is sharp, or has little loss, is the plasmon at 13.11 eV.", "Up to 8 eV, the mean ε₂ of the transitions between bands has a local peak of 10 at 4.4 eV. For light polarised across c, the ε₂ of the transitions between bands is already over 1 at 0.3 eV, the lowest energy that is looked at, so no onset is given. A clear window, in which it stays under 1 just above the plasmon, is looked for only where the plasmon lies under 5 eV.", "At 633 nm, by axis, ε is −11 + 17i across c and 3.7 + 16i along c. Depending on the polarisation, it reflects 66% across c and 46% along c, a contrast of 19 points by the unrounded values.", "Between 0.5 and 5 eV, a small sphere of it in water absorbs with its most prominent peak at 4.04 eV, where its cross-section for each volume is 48 μm² per μm³ and ε is −1.3 + 6.5i for the polarisation that absorbs most. The sphere's plasmon needs ε₁ near −3.5 and a small ε₂.", "From 1.35 eV to 2.38 eV, ε₁ is negative for one polarisation and positive for another, and that is the widest of several such stretches. But to count as hyperbolic it has to be larger in size than ε₂ in both, and no such range is 0.05 eV wide. Within that stretch it comes nearest at 1.56 eV, where ε is −14 + 31i across c and 6.1 + 14i along c.", "The remaining notes are on the crystal's structure and ground state.", "The crystal lies 39 meV per atom above another structure of this formula, one from OQMD in space group I4/mmm."]}, "run_times": {"this_property": ["r²SCAN single point with independent-particle optics (8 atoms, 500 k-points, 137 bands, k·p interpolation between the k-points): 1.7 min on 4 vCPUs (Intel Xeon)."]}}